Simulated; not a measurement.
{"fragment": "CHCOH", "formula": "C2H2O", "face": "Ru(10-11)", "about": "Part of a network of reactions for the thermal atomic layer deposition of Ru on itself. The slab was cut from the crystal at rev-vdW-DF2's lattice (a = 2.711, c = 4.276 Å), and is 6.5 Å thick, with its lowest 50% of atoms held. In rev-vdW-DF2 its surface energy is 10% above that of the lowest face that was tried, (0001). In rev-vdW-DF2's tests of this slab with Cl, CO and an adatom, a finer k-mesh than the energies' moved an energy of adsorption by up to 0.02 eV (1.0%), a wider cell (where the site was the same) by 0.008 eV (0.4%), and more held layers by 0.09 eV (4.8%), where the percentages are of those energies' mean size.", "method": "Plane-wave PAW DFT. rev-vdW-DF2 made the structures and vibrations, from starts that learned potentials proposed, and r²SCAN+rVV10, optB88-vdW and RPBE are single points on those structures. optB88-vdW is close kin to rev-vdW-DF2, so their agreement shows little, and RPBE has no dispersion, so it binds large fragments too weakly. A star marks what is adsorbed. Each fragment is alone in its cell on a clean face, where a film that grows is crowded and rough. Energies are electronic, with no zero-point energy unless they say so. The slab is Ru56, with its lowest 28 atoms held, in a cell of 0.93 nm² by 22.5 Å, with a dipole correction. Its k-mesh is 2×2 shifted for structures and 3×3 for energies, which are extrapolated from a Gaussian smearing of 0.2 eV. Each energy had a search for lower electronic states. rev-vdW-DF2's also tested for a magnet, and the other methods have spin only where it found one. Free molecules and solids were relaxed in rev-vdW-DF2 too, in cells and meshes of their own, and each method has one cutoff for them and the slab. Atoms count as bonded within 1.22 times the sum of their covalent radii plus 0.1 Å, and hollows of different stacking aren't told apart. Wavenumbers are with the slab held still, so by the reduced mass the stretch of a bond to one of its atoms is too low, by up to about half where that atom is much the lighter.", "search": "The learned potential PET-MAD relaxed 112 starts, which were made by docking it at random sites. It then tried 64 changes to the lowest. Another learned potential relaxed 144 more starts. DFT relaxed 5 of the proposed structures.", "known_errors": ["Against 9 binding energies of H, O and small molecules on Ru, Rh and Ir, derived from measurements, the mean absolute error was 0.33 eV (29% of the mean size) in rev-vdW-DF2, 0.49 (43%) in r²SCAN+rVV10, 0.33 (29%) in optB88-vdW and 0.29 (25%) in RPBE. In rev-vdW-DF2, all of them were too strong. RPBE's error is mostly that of NH₃ and two alkanes, which it binds too weakly or not at all. In rev-vdW-DF2, 7 differences between them of over 0.2 eV (0.61 on average) were 25% off, and 100% had the right sign. So rev-vdW-DF2 missed our pass mark (0.2 eV and 25%, with differences under 50% off and 85% right in sign). Trends between faces are barely tested. No measured case had a halogen, a precursor or a large ligand, or was on Mo or a compound.", "A random 75 early fragments were searched again, about three times as hard and from another seed. In rev-vdW-DF2 that found a state over 0.1 eV lower (3% of a mean formation energy) in 6 of them, by at most 0.8 eV. The larger ones among them had had about 50 to 65 starts on PET-MAD, where later ones have 112."], "first_starts_that_became_something_else_on_PET-MAD": {"CHCO* + H*": 3}, "adsorption_energy_eV": {"reaction": "CHCOH(g) → CHCOH*", "rev-vdW-DF2": -3.97, "r²SCAN+rVV10": -4.24, "optB88-vdW": -3.86, "RPBE": -3.06, "range": "1.18 eV, 31% of their mean size (0.38 eV without RPBE)", "signs": "agree"}, "formation_energy_eV": {"reaction": "2 CH4(g) + H2O(g) → CHCOH* + 4 H2(g)", "rev-vdW-DF2": 1.53, "r²SCAN+rVV10": 1.75, "optB88-vdW": 1.57, "RPBE": 2.58, "range": "1.05 eV, 57% of their mean size (0.22 eV without RPBE)", "signs": "agree"}, "desorption": {"about": "Whole, by detailed balance with an ideal gas, assuming that every collision sticks with no barrier, on 15 sites a nm². It may react sooner. The adsorbate's atoms vibrate harmonically on a rigid slab, with imaginary modes and those under 50 cm⁻¹ raised to that, which understates the entropy of what is loosely bound.", "°C": [200, 300, 400], "rev-vdW-DF2_zero_point_change_on_adsorbing_eV": 0.06, "free_energy_of_adsorption_at_10_Pa_eV": {"rev-vdW-DF2": [-2.63, -2.35, -2.08], "r²SCAN+rVV10": [-2.9, -2.63, -2.36], "optB88-vdW": [-2.52, -2.24, -1.97], "RPBE": [-1.72, -1.44, -1.17]}, "log10_rate_constant_per_s": {"rev-vdW-DF2": [-23.9, -16.6, -11.6], "r²SCAN+rVV10": [-26.8, -19.0, -13.6], "optB88-vdW": [-22.7, -15.7, -10.7], "RPBE": [-14.2, -8.6, -4.7], "range": [12.6, 10.4, 8.9], "range_without_RPBE": [4.1, 3.3, 2.9]}}, "in_rev-vdW-DF2": {"bonded": "C to 2 Ru (×2)", "bonds_to_the_slab_Å": {"C1–Ru(s)": [2.09, 2.12], "C3–Ru(s)": [2.12, 2.16]}, "own_bonds_Å": {"C1–H2": 1.1, "C1–C3": 1.42, "C3–O4": 1.36, "O4–H5": 0.98}, "bader_charge_e": -0.47, "bader_charges_e": {"C1": -0.32, "H2": 0.07, "C3": 0.28, "O4": -1.06, "H5": 0.56}, "work_function_eV": {"clean": 5.2, "with_it": 5.09}, "d_band_centre_of_the_bonded_atoms_when_clean_eV": -1.38, "largest_move_of_a_slab_atom_Å": 0.09, "wavenumbers_cm-1": "96 149 226 242 295 391 520 627 709 999 1037 1186 1329 2960 3545", "poses_and_their_eV_above_it_on_the_structures_mesh": [["C to 2 Ru (×2)", 0.0], ["C to 3 Ru (×2)", 0.1], ["C to 3 Ru; C to 2 Ru", 0.17]], "structure_Å": "C1 0.00 0.00 1.42; H2 0.07 0.55 2.37; C3 0.07 -1.42 1.42; O4 0.19 -2.05 2.62; H5 0.28 -3.01 2.45; Ru(s) 1.21 0.62 -0.21; Ru(s) -1.45 0.67 0.07; Ru(s) 1.21 -2.09 -0.24; Ru(s) -1.45 -2.12 0.07"}, "run_times": ["a search for a fragment's poses with the learned potential PET-MAD (61 atoms): 287 s on 16 vCPUs (AMD EPYC).", "relaxations with a learned potential, and not DFT (61 atoms): 18 s on one shared H100.", "rev-vdW-DF2 relaxation of a slab, 6 runs (56 to 61 atoms): 27 to 324 s each on 16 vCPUs (AMD EPYC, Intel Xeon).", "rev-vdW-DF2 single point on a slab, with a search for lower electronic states, 3 runs (56 to 61 atoms): 19 to 229 s each on 16 vCPUs (AMD EPYC).", "r²SCAN+rVV10 single point on a slab, with a search for lower electronic states, 2 runs (56 to 61 atoms): 113 to 134 s each on 16 vCPUs (AMD EPYC).", "optB88-vdW single point on a slab, with a search for lower electronic states, 2 runs (56 to 61 atoms): 33 to 45 s each on 16 vCPUs (AMD EPYC).", "RPBE single point on a slab, with a search for lower electronic states, 2 runs (56 to 61 atoms): 30 to 65 s each on 16 vCPUs (AMD EPYC, Intel Xeon).", "rev-vdW-DF2 force constants of an adsorbate by finite differences in the DFT code (61 atoms): 393 s on 16 vCPUs (AMD EPYC)."]}